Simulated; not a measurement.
{"formula": "Pd12AuSn3", "space_group": "P4/mmm", "property": "plasma frequency and Fermi velocity", "method": {"name": "r²SCAN", "program": "The DFT code and BoltzTraP2 26.3.1", "known_error": "In our tests on 28 metals, its plasma frequencies missed the measured ones by 13% in the median and were mostly too high, most of all in the magnets Fe and FeSn, at 1.7 and 2.6 times the measured."}, "notes": ["BoltzTraP2 interpolated the bands from 9537 irreducible k-points. The sums over the Fermi surface are at 300 K, without spin–orbit coupling. The plasma frequency is Drude's, unscreened. All electrons are taken to have one mean free path λ, which isn't calculated. Correlations that make electrons heavier are left out."], "values": {"plasma_frequency_eV": 3.03, "rms_fermi_velocity_1e5_m_per_s": 2.6, "resistivity_times_mean_free_path_1e-16_ohm_m2": 16.2, "lowest_plasma_frequency_eV": 2.79, "highest_plasma_frequency_eV": 3.14, "resistivity_times_mean_free_path_along_best_axis_1e-16_ohm_m2": 15.8, "resistivity_times_mean_free_path_along_worst_axis_1e-16_ohm_m2": 16.9}, "structure": {"cell": {"a": 4.004, "c": 15.874}, "sites": [["Pd", "1a", 0, 0, 0], ["Pd", "1b", 0, 0, 0.5], ["Pd", "2g", 0, 0, 0.2503], ["Pd", "4i", 0, 0.5, 0.1254], ["Pd", "4i", 0, 0.5, 0.3741], ["Au", "1c", 0.5, 0.5, 0], ["Sn", "1d", 0.5, 0.5, 0.5], ["Sn", "2h", 0.5, 0.5, 0.2461]], "relaxed_in": "r²SCAN", "starting_structure": "a calculated one from the Alexandria database"}, "ground_state": {"method": "r²SCAN", "program": "dft", "energy_above_hull_meV_per_atom": 21, "magnetic_order": "none"}, "notes_on_the_results": {"notes": ["The plasma frequency is 3.14 eV in the ab plane and 2.79 along c, with a root mean square of 3.03. On their own k-mesh, these sums have 0.83 states per eV and atom at the Fermi level.", "The resistivity times λ is 15.8 × 10⁻¹⁶ Ω m² in the ab plane and 16.9 along c, with a harmonic mean of 16.2."]}, "run_times": {"this_property": ["r²SCAN single point with band energies, 35 runs (16 atoms, 196 k-points): from 8 s (bands at 40 k-points) to 70 s (bands at 595 k-points) on 16 vCPUs, summing to 22 min.", "BoltzTraP2, band interpolation and Boltzmann transport, 5 runs (16 atoms): from 5 s (14 bands, 40 irreducible k-points) to 16 s (14 bands, 1,309 irreducible k-points) on 4 vCPUs (Intel Xeon), summing to 37 s.", "BoltzTraP2, band interpolation and Boltzmann transport, 2 runs (16 atoms, 14 bands): 78 s (3,570 irreducible k-points) and 9.5 min (9,537 irreducible k-points) on 32 vCPUs (AMD EPYC).", "Together these used 12 vCPU-hours."]}}